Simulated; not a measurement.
{"formula": "BaSr2Ca2F10", "space_group": "I4/mmm", "property": "band gap", "method": {"name": "HSE06, without phonons or spin–orbit coupling, but for the values that name the coupling", "program": "dft"}, "notes": ["Coordinates of k are in the reciprocal axes of the conventional cell."], "structure": {"cell": {"a": 4.029, "c": 29.048}, "sites": [["Ba", "2a", 0, 0, 0], ["Sr", "4e", 0, 0, 0.3918], ["Ca", "4e", 0, 0, 0.2044], ["F", "4d", 0, 0.5, 0.25], ["F", "8g", 0, 0.5, 0.0576], ["F", "8g", 0, 0.5, 0.1585]], "relaxed_in": "r²SCAN", "starting_structure": "a calculated one, made by putting other elements into a structure from the Materials Project or the Crystallography Open Database and relaxing it with the learned potential PET-OMat"}, "values": {"band_gap_eV": 8.63, "gap_type": "indirect", "valence_top_at": "zone-boundary point k = (0, 0, 1)", "conduction_bottom_at": "Γ", "least_direct_gap_eV": 8.68, "least_direct_gap_at": "Γ", "band_gap_with_spin_orbit_eV": 8.63}, "ground_state": {"method": "r²SCAN", "program": "dft", "energy_above_hull_meV_per_atom": 32, "band_gap_eV": 7.18, "magnetic_order": "none"}, "notes_on_the_results": {"notes": ["At their nearest, the two edges' k-points lie 0.22 Å⁻¹ apart.", "Spin–orbit coupling doesn't change the gap in r²SCAN on this structure, and so is taken not to change HSE06's."], "on_the_method": {"known_error": "In our tests on 19 halides to which it gave over 6 eV, HSE06 was 2 eV narrower than the measured gap on average."}}, "run_times": {"this_property": ["HSE06 single point with band energies (15 atoms, 25 k-points, bands at 5 k-points): 18 s on 16 vCPUs (AMD EPYC).", "r²SCAN+SOC single point with band energies (15 atoms, 49 k-points, with a search for the band edges over many further k-points): 21 s on 16 vCPUs (AMD EPYC).", "Together these used 10 vCPU-minutes.", "Of these, the runs added for a study of the band edges with spin–orbit coupling (methods run: r²SCAN+SOC) used 5.6 vCPU-minutes.", "A calculation may also rest on runs that weren't added for it."]}}